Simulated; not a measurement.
{"formula": "CuZn2SeO6", "space_group": "C2/c", "property": "band gap", "method": {"name": "HSE06, without phonons or spin–orbit coupling", "program": "dft", "known_error": "In our tests on nine magnetic oxides of copper, HSE06's gap was always wider than the measured one, by 1.4 eV on average."}, "notes": ["Whether the gap is direct is judged in the zone of the magnetic cell, which is twice as large as the crystal's primitive cell and folds its bands.", "Excitations within a partly filled d shell can absorb light far below this gap.", "The remaining notes are on the crystal's structure and ground state.", "r²SCAN can choose the wrong magnetic order, or give one to a crystal that really has none."], "values": {"band_gap_eV": 2.74, "gap_type": "indirect", "least_direct_gap_eV": 2.78, "sizes_of_the_largest_moments_within_atomic_spheres_μB": {"Cu": 0.76}}, "structure": {"cell": {"a": 9.332, "b": 8.584, "c": 5.316, "beta": 93.59}, "sites": [["Cu", "4e", 0, 0.0825, 0.25], ["Zn", "8f", 0.1782, 0.3981, 0.287], ["Se", "4e", 0, 0.7436, 0.25], ["O", "8f", 0.0936, 0.2446, 0.0588], ["O", "8f", 0.1143, 0.0974, 0.6451], ["O", "8f", 0.1237, 0.3967, 0.6427]], "relaxed_in": "r²SCAN", "starting_structure": "a calculated one from the Alexandria database"}, "ground_state": {"method": "r²SCAN", "program": "dft", "energy_above_hull_meV_per_atom": 74, "band_gap_eV": 0.84, "magnetic_order": "antiferromagnetic"}, "run_times": {"this_property": ["HSE06 single point with band energies (40 atoms, 16 k-points, bands at 5 k-points, spin-polarised): 77 s on 32 vCPUs (AMD EPYC)."]}}